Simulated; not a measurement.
{"formula": "Tl", "space_group": "P6_3/mmc", "property": "surface energy and work function", "of": {"face": "(1 0 -1 1)", "termination": "Tl, with Tl at 0.45 Å beneath it as cut"}, "method": {"name": "r²SCAN on a slab", "program": "dft", "known_error": "In our r²SCAN tests, work functions were 0.2 eV too low on average and up to 0.7 (37 faces of 16 crystals), and five elements' mean surface energies within 21% of measurement; compounds' are untested."}, "notes": ["The surface stress is rough: in our test on one face of a metal, it went from 0.8 to 1.9 N/m with the mesh and the thickness.", "The cut breaks 31.2 Tl–Tl (3.45 to 3.54 Å) bonds per nm², for the two new faces together.", "The slab is bare and stoichiometric. A learned potential (PET-OMat) chose its cut and starting positions, from which r²SCAN relaxed it. A reconstruction may have been missed, and no other thickness was tried.", "The values leave out spin–orbit coupling."], "caution": "Some of these results are doubtful; see the notes after them.", "structure": {"cell": {"a": 3.54, "c": 5.548}, "sites": [["Tl", "2c", "1/3", "2/3", 0.25]], "relaxed_in": "r²SCAN", "starting_structure": "a measured one from the Crystallography Open Database", "slab": {"atoms": 12, "thickness_A": 16.1, "surface_cell": {"a": 3.54, "b": 6.58, "gamma": 74.4}}}, "values": {"surface_energy_J_per_m2": 0.36, "work_function_eV": 3.67, "tensile_surface_stress_averaged_over_directions_N_per_m": 0.9, "outer_atoms_move_out_from_slab_middle_A": {"Tl": -0.03}}, "measured": ["Measured on Tl (phase not stated): mean surface energy 0.562 J/m² (525 to 559 K).", "Measured on Tl (P63/mmc): work function 3.84 eV (contact potential difference).", "Measured on Tl (P63/mmc): work function 3.7 eV (average over several experimental determinations).", "Measured on Tl (P63/mmc): work function 3.84 eV (compiled value for the polycrystalline element)."], "ground_state": {"method": "r²SCAN", "program": "dft", "energy_above_hull_meV_per_atom": 0, "magnetic_order": "none"}, "notes_on_the_results": {"notes": ["The atoms of so soft a crystal can stay where the learned potential left them, with forces under the limit, so the outer atoms' moves are unsure.", "Another cut of this face gives 0.43 J/m².", "The remaining notes are on the crystal's structure and ground state.", "Its volume ends 5% larger than in the measured structure from which it began, which is beyond the usual error."]}, "run_times": {"this_property": ["The learned potential PET-OMat, first guess at the structure, which DFT may not use (2 atoms): 7 s on 4 vCPUs (Intel Xeon).", "The learned potential PET-OMat, screening and relaxations of candidate slabs, 3 runs (at most 112 atoms): from 17 s (1 face) to 93 s (12 faces) on 16 vCPUs (AMD EPYC), summing to 2.2 min.", "r²SCAN relaxation in a fixed cell (6 atoms, 121 k-points, cell with vacuum, 3 steps): 9 s on 4 vCPUs (Intel Xeon).", "r²SCAN relaxation in a fixed cell, 4 runs (cell with vacuum): from 8 s (10 atoms, 77 k-points, 3 steps) to 29 s (12 atoms, 66 k-points, 7 steps) on 16 vCPUs, summing to 67 s.", "r²SCAN single point, 6 runs: from 8 s (2 atoms, 3,072 k-points) to 59 s (2 atoms, 3,600 k-points) on 4 vCPUs (Intel Xeon), summing to 3.2 min.", "r²SCAN single point, 2 runs (12 atoms, 144 k-points, cell with vacuum): 22 to 23 s each on 16 vCPUs (Intel Xeon).", "Together these used 78 vCPU-minutes.", "These runs were for 5 cuts of its faces together."]}}